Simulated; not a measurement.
{"formula": "Ca2IrGa12", "space_group": "P4/mmm", "property": "Bader charges", "method": {"name": "r²SCAN, with Bader's analysis of the density", "program": "our DFT code", "known_error": "In our tests on over 100 crystals, our DFT code's and VASP's mean charges of an element differed by 0.01 e in the median, and by about 0.3 e at most, in perchlorates, where our DFT code's match a calculation with all the electrons."}, "notes": ["Sites are numbered by element in the order of the structure's list, and are given only where an element's atoms differ by 0.05 e or more.", "A Bader charge is not an oxidation state: in a salt it's usually smaller, and in an alloy it also counts how the atoms share the space.", "Our own script averages the atoms' charges, and gives any maximum of the density on a bond between two like atoms of a non-metal or metalloid to those atoms.", "Electrons between the atoms, as in an electride, count as an atom's unless the density has a maximum there.", "The values leave out spin–orbit coupling."], "structure": {"cell": {"a": 4.218, "c": 16.186}, "sites": [["Ca", "2g", 0, 0, 0.2478], ["Ir", "1a", 0, 0, 0], ["Ga", "2h", 0.5, 0.5, 0.1847], ["Ga", "2h", 0.5, 0.5, 0.3355], ["Ga", "4i", 0, 0.5, 0.0872], ["Ga", "4i", 0, 0.5, 0.4238]], "relaxed_in": "r²SCAN", "starting_structure": "a calculated one from the Alexandria database"}, "values": {"mean_charges_e": {"Ca": 1.38, "Ir": -1.42, "Ga": -0.11}, "charges_of_unlike_sites_e": {"Ga1": -0.66, "Ga2": -0.49, "Ga3": 0.29, "Ga4": -0.06}, "mean_basin_volumes_Å3": {"Ca": 14.6, "Ir": 23.2, "Ga": 19.6}}, "ground_state": {"method": "r²SCAN", "program": "our DFT code", "energy_above_hull_meV_per_atom": 17, "magnetic_order": "none"}, "notes_on_the_results": {"notes": ["The remaining notes are on the crystal's structure and ground state.", "The crystal's relaxation began in space group P4/nbm with 30 atoms in the primitive cell, and ended within 0.03 Å of the higher symmetry of space group P4/mmm."]}, "run_times": {"this_property": ["Our DFT code, r²SCAN single point with Bader charges (15 atoms, 288 k-points): 57 s on 4 vCPUs (Intel Xeon)."]}}